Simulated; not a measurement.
{"formula": "K3B6O10Cl", "space_group": "R3m", "property": "spin–orbit splittings at the band edges", "method": {"name": "r²SCAN with spin–orbit coupling", "program": "dft", "known_error": "In our tests on 11 semiconductors with no atom heavier than tellurium, r²SCAN's split-off energies were typically 5% under the measured ones (in Carrier and Wei, arXiv:cond-mat/0403409), while its gaps are usually too narrow, and its spin splittings have had only one test against measurement (Sakano et al., arXiv:1205.3005)."}, "notes": ["The bands, and so the gap, were made self-consistent with spin–orbit coupling, with no atom moved.", "Coordinates of k are in the reciprocal axes of the conventional cell.", "The remaining notes are on the crystal's structure and ground state.", "The gap in r²SCAN is typically 20 to 30% too narrow, by our tests."], "caution": "Some of these results are doubtful; see the notes after them.", "structure": {"cell": {"a": 10.073, "c": 8.86}, "sites": [["K", "9b", 0.1538, 0.8462, 0], ["B", "9b", 0.1506, 0.8494, 0.5538], ["B", "9b", 0.246, 0.754, 0.3354], ["O", "3a", 0, 0, 0.6601], ["O", "9b", 0.2228, 0.7772, 0.4925], ["O", "18c", 0.0994, 0.4319, 0.257], ["Cl", "3a", 0, 0, 0.2098]], "relaxed_in": "r²SCAN", "starting_structure": "a measured one from the Crystallography Open Database"}, "values": {"r²SCAN_gap_without_the_coupling_eV": 6.11, "r²SCAN_gap_with_the_coupling_eV": 6.09, "valence_top_at": "near k = (0.12, 0, 0)", "conduction_bottom_at": "Γ", "valence_spin_splitting_meV": 8, "valence_spin_splitting_coefficient_α_eV_Å": 0.05, "conduction_spin_splitting_meV": 0, "conduction_spin_splitting_coefficient_α_eV_Å": "under 0.05"}, "ground_state": {"method": "r²SCAN", "program": "dft", "energy_above_hull_meV_per_atom": 0, "magnetic_order": "none"}, "notes_on_the_results": {"notes": ["Without the coupling, the valence edge at Γ has three levels within 88 meV. With it, the second pair of levels there lies 71 meV lower than the first, and the third 159 meV lower. The closest fit to one threefold level has a split-off energy of 106 meV. That doesn't count as a value, since without the coupling another level lies only 129 meV beyond them, and may be among those pairs.", "Without the coupling, the conduction edge isn't a threefold level that lies clear of the other bands, so it gets no split-off energy.", "Spins at the valence edge: the band's two branches lie 7.9 meV apart. The edge lies 0.090 Å⁻¹ from Γ, where time reversal makes them meet, and 1.5 meV higher than the band there. Near Γ they part by 2αk, with a linear coefficient α of 0.05 eV Å across [0 0 1] and next to nothing along it. The spins circle round the point at right angles to k, in Rashba's pattern. Their component along any one axis makes up at most 50% of their squared length, with each direction of k weighted by its splitting squared. Rashba's pattern makes up 100% of the spins' squared length, with the same weights.", "Spins at the conduction edge: the band's two branches lie within 1 meV of each other. Near Γ they have no splitting that is linear in k, or one with a coefficient under 0.05 eV Å."]}, "run_times": {"this_property": ["r²SCAN+SOC single point with band energies (20 atoms, 54 k-points, with a search for the band edges over many further k-points): 31 s on 16 vCPUs (AMD EPYC)."]}}